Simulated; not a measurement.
{"formula": "Yb2FeC4", "space_group": "Ibam", "property": "magnetic ground state among collinear orders", "method": {"name": "r²SCAN", "program": "dft", "known_error": "On metals of V to Ni other than oxides and halides in our tests, it told rightly whether a magnet has a net moment or is an antiferromagnet in 82 of 96, made strong magnets' net moments 14% too large on average, and gave moments to 13 of 22 that have no magnetic order."}, "notes": ["The moments are spins alone, and a site's is that within a sphere whose radius is about 0.4 of its atom's shortest bond.", "The values with spin–orbit coupling rest on a further run, with no atom moved and the spins started along c. All the others leave it out.", "r²SCAN binds trivalent Yb too weakly, by about 0.6 eV for each Yb atom beyond its usual error, and divalent YbCl₂ by 0.4, in our tests against measurement. It also puts Yb's filled 4f levels too high, which narrows the gap of a compound of divalent Yb or closes it. r²SCAN puts the magnetic metals Cr, Fe and Co too low in energy beside many of their compounds, so one that has been made can seem unstable, most of all where that element is among its competing phases.", "r²SCAN can give a metal moments that are too large, or that the real one lacks, and can choose the wrong order."], "caution": "Some of these results are doubtful; see the notes after them.", "values": {"magnetic_order": "antiferromagnetic", "kind_of_order_is_decided_in_this_method": true, "net_moment_μB_per_formula_unit": 0.0, "site_moments_μB": {"Yb": [0.29, -0.29, 0.21, -0.21], "Fe": [2.19, -2.19]}, "with_spin_orbit": {"sizes_of_spin_moments_μB": {"Yb": 0.13, "Fe": 2.18}}, "without_it_on_the_same_k_points": {"sizes_of_spin_moments_μB": {"Yb": 0.25, "Fe": 2.19}}, "list_of_orders": [{"order": "parallel spins", "energy_meV_per_magnetic_atom": 0}, {"order": "spins opposed in none of the Fe–Fe pairs at 2.48 Å and half at 6.10 Å", "energy_meV_per_magnetic_atom": 1.4}, {"order": "the ground state's order (spins opposed in half of the Fe–Fe pairs at 2.48 Å and half at 6.10 Å)", "energy_meV_per_magnetic_atom": 1.6}, {"order": "spins opposed in half of the Fe–Fe pairs at 2.48 Å and none at 6.10 Å (0.3 μB on only half of the Yb)", "energy_meV_per_magnetic_atom": 1.6}, {"order": "spins opposed in all of the Fe–Fe pairs at 2.48 Å and half at 6.10 Å (no moment on Yb)", "energy_meV_per_magnetic_atom": 45}]}, "structure": {"cell": {"a": 7.568, "b": 9.581, "c": 4.97}, "sites": [["Yb", "8j", 0.1589, 0.3561, 0], ["Fe", "4a", 0, 0, 0.25], ["C", "8j", 0.1544, 0.6282, 0], ["C", "8j", 0.1789, 0.0853, 0]], "relaxed_in": "r²SCAN", "starting_structure": "a calculated one from the Materials Project"}, "ground_state": {"method": "r²SCAN", "program": "dft", "energy_above_hull_meV_per_atom": 26}, "notes_on_the_results": {"notes": ["By their coarse meshes of k-points, the list's energies can be several meV off.", "Spins are opposed in half of the Fe–Fe pairs at 2.49 Å. The spins form (101) layers 2.1 Å apart, two up and two down.", "This is the lowest state found from 14 collinear starts. The list's distances and energies, per Fe, are from rougher runs with fewer k-points, on the structure relaxed from parallel spins. With the two compared states relaxed and with the full k-points, this state lies 6.9 meV per Fe below parallel spins. The list leaves out further states, from +3.8 up.", "In its magnetic order, a distortion shifts atoms by up to 0.02 Å, which is averaged out in the structure that is given.", "Spin–orbit coupling takes the ground state's density of states at the Fermi level from 0.74 to 1.03 per eV per atom. So large a change may come from a sharp peak, and is then unreliable."]}}